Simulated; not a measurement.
{"formula": "KH2PO4", "space_group": "Fdd2", "property": "lattice thermal conductivity", "of": {"temperature_K": 600}, "method": {"name": "the phonons' Boltzmann equation with three-phonon, four-phonon and isotope scattering, and wave-like tunnelling between branches, on forces from r²SCAN", "program": "The DFT code, phono3py 4.13 and FourPhonon 1.3, with our own scripts for the force constants", "known_error": "In our tests near 300 K, some in PBEsol, crystals that were too anharmonic for this method or had imaginary modes came out at 0.3 to 4 times the measured value."}, "notes": ["An element's sites are numbered in the order in which the structure lists them.", "Wavevectors q are in the reciprocal axes of the conventional cell.", "The remaining notes are on the crystal's structure and ground state.", "The gap in r²SCAN is typically 20 to 30% too narrow, by our tests."], "caution": "Some of these results are doubtful; see the notes after them.", "values": {"conductivity_W_per_m_K": null}, "structure": {"cell": {"a": 10.597, "b": 10.522, "c": 6.948}, "sites": [["K", "8a", 0, 0, 0], ["H", "16b", 0.0351, 0.184, 0.6171], ["P", "8a", 0, 0, 0.4805], ["O", "16b", 0.034, 0.3851, 0.1184], ["O", "16b", 0.1161, 0.0343, 0.3652]], "relaxed_in": "r²SCAN", "starting_structure": "a measured one from the Crystallography Open Database"}, "ground_state": {"method": "r²SCAN", "program": "dft", "energy_above_hull_meV_per_atom": 0, "magnetic_order": "none"}, "notes_on_the_results": {"notes": ["The conductivity isn't settled, since the calculation gives its phonons a mean width of 10.4% of their frequencies, which is too wide for the method, whose limit is 8%. That width may be the method's error, since the crystal has stiff bonds, with phonons up to 2639 cm⁻¹, and where such bonds swing, as in a molecular ion, this method can overstate four-phonon scattering. Without four-phonon scattering, whose calculated rates are unsure once they are so high, the mean width would be 4.6%. The fitted force constants give no imaginary phonon.", "The solution itself came to 1.41 W/(m K), as a mean over directions. That and the figures below may be far off, and count as no values. In our tests, crystals that were too anharmonic mostly came out at 0.4 to 0.9 times their measured conductivities, but CuI at 4 times. The force constants were fitted to the forces in 86 randomly displaced supercells, with Born charges found by perturbation theory with r²SCAN.", "By direction, the solution came to 1.64 W/(m K) along a, 1.73 along b and 0.86 along c.", "The heat capacity is 2.60 MJ/(m³ K). In displacements as large as classical thermal motion's, the cubic forces are 22% of the harmonic ones. The strongest bonds set that figure, which says little of a loosely held atom. Over all the modes, most of which carry little heat, the phonons' widths are on average 10.4% of their frequencies, and would be 4.6% without four-phonon scattering. Four-phonon collisions make 32% of the scattering of those that carry the heat.", "Half of the heat is carried by phonons below 54 cm⁻¹, and nine tenths below 241, in a spectrum that reaches 2639 and whose widest gap runs from 1352 to 2440. Half is carried by free paths of over 3.8 nm, in modes that hold 1.1% of the heat capacity. Half is carried by phonons that are faster than 2.6 km/s, and half by those that live longer than 1.3 ps. These medians follow whichever modes still carry the heat, so more scattering can raise them. Those figures are of the mean over directions. In the worst one, half of the heat is carried by modes that hold 0.56% of the heat capacity, and the carriers' velocities have a median component that way of 1.8 km/s, and their lifetimes a median of 1.2 ps. In the best, those are 0.62%, 2.1 km/s and 1.2 ps.", "By frequency, in steps of 100 cm⁻¹ from zero, the shares of the heat are 81, 7, 3, 0, 4 and 3%, with 3% above 600. By branch, counted from the lowest at each wavevector, the first 6 carry 31, 28, 19, 2, 2 and 2%, and the other 42 together 16%.", "These are the 8 modes with the largest shares of the heat on this mesh of 700 wavevectors, each with its number of equivalent wavevectors, its frequency, speed and lifetime, and their joint share: branch 1 at q = (1/5, 0, 0), ×2, 15 cm⁻¹, 2.6 km/s, 18 ps, 2.2%; branch 3 at q = (1/5, 1/5, 1/7), ×8, 57 cm⁻¹, 5.0 km/s, 1.5 ps, 2.2%; branch 1 at q = (0, 1/5, 0), ×2, 16 cm⁻¹, 2.5 km/s, 18 ps, 2.0%; branch 3 at q = (0, 1/5, 1/7), ×4, 42 cm⁻¹, 4.3 km/s, 3.3 ps, 2.0%; branch 2 at q = (1/5, 1/5, 0), ×4, 22 cm⁻¹, 2.4 km/s, 9.8 ps, 1.7%; branch 3 at q = (1/5, 0, 1/7), ×4, 41 cm⁻¹, 4.2 km/s, 2.8 ps, 1.6%; branch 3 at q = (1/5, 0, 0), ×2, 27 cm⁻¹, 4.1 km/s, 5.2 ps, 1.6%; branch 2 at q = (1/5, 0, 1/7), ×4, 30 cm⁻¹, 3.9 km/s, 3.1 ps, 1.5%. The modes nearest Γ also stand for the longer waves that the mesh misses, so their shares, and those of the lowest frequencies, depend on the mesh. The four-phonon rates are sampled at random, so the lifetime and share of a mode that is scattered mostly that way can be far off.", "It would be 24% higher without four-phonon scattering, the same with one isotope of each element, and 1% higher by relaxation times. Tunnelling between modes gives 58% of it, or 0.82 W/(m K), which is left out of the shares of the heat above. Our own correction for the longest sound waves, which phono3py's mesh samples poorly, gives 5% of the conductivity. In grains of 100 nm, whose walls scatter every phonon, it is 1.36 W/(m K), or 96% as much. That includes 0.82 W/(m K) of tunnelling, which was calculated again with the walls' scattering added to the modes' widths. Of the heat in those grains, tunnelling aside, half is carried below 57 cm⁻¹ and nine tenths below 354, and the lowest three branches carry 76%. With tunnelling, the conductivity within such a grain is 1.59 W/(m K) along a, 1.67 along b and 0.82 along c. Tunnelling isn't calculated again for the mean values without four-phonon scattering and with one isotope of each element, but is held at 0.82 W/(m K).", "By the fitted force constants, the lowest optical mode at Γ is 94 cm⁻¹, with 90% of its kinetic energy on O (77% on O1 and 13% on O2); and the lowest mode of the waves that double the cell, at the zone-boundary point q = (0, 0, 1), is 49 cm⁻¹, with 53% of its kinetic energy on O (27% on O2 and 26% on O1), 25% on K and 21% on P. A mode can be low because its atoms are heavy, so these shares needn't show which atom is held most loosely.", "At 600 K its phonons are strongly damped. Heat then also shifts their frequencies, which is left out, and can change the value by a third or more. The widths and the four-phonon share may be too high, and the conductivity too low, since the crystal has stiff bonds, with phonons up to 2639 cm⁻¹, and where such bonds swing, as in a molecular ion, this method can overstate four-phonon scattering. Hydrogen's zero-point motion is large, and its effect on the force constants is left out. In our test, r²SCAN gave LiH 1.5 times its measured conductivity, and NaH 3 times a pressed pellet's.", "A separate calculation of its harmonic spectrum, by frozen waves, found no imaginary mode at its own wavevectors."]}, "run_times": {"this_property": ["Drawing of randomly displaced supercells: 2 s on 4 vCPUs (AMD EPYC).", "r²SCAN single point, 50 runs: from 6 s (80 atoms, 4 k-points) to 10 s (64 atoms, 2×2×2 k-mesh) on 16 vCPUs (AMD EPYC), summing to 6.5 min.", "r²SCAN single point, 40 runs: from 10 s (48 atoms, 4 k-points) to 19 s (48 atoms, 2×2×2 k-mesh) on 4 vCPUs (AMD EPYC), summing to 10 min.", "r²SCAN DFPT permittivity and Born charges with their ground state (16 atoms, 45 k-points, further k-points of its own for the field's response): 9 s on 16 vCPUs (AMD EPYC).", "phono3py and FourPhonon, phonon Boltzmann transport with three-phonon scattering and randomly sampled four-phonon processes, after a fit of force constants to given forces (16 atoms, 700 three-phonon q-points): 11 min on 16 vCPUs (AMD EPYC).", "Together these used 5.4 vCPU-hours."]}}